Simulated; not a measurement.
{"formula": "CaTiRh", "space_group": "P4/nmm", "property": "magnetic ground state among collinear orders", "method": {"name": "r²SCAN", "program": "dft", "known_error": "On metals with no moment on V to Ni or in an f shell in our tests, it told rightly whether a magnet has a net moment or is an antiferromagnet in 4 of 7, gave moments to 7 of 18 that have no magnetic order, and made weak magnets' moments several times too large. Its competing phases and elements may have used any of our builds. Put on one zero, their energies agreed within 0.13 meV per atom in nine of ten, but about one magnetic run in fifty ended in another state."}, "structure": {"origin_choice": 2, "cell": {"a": 4.283, "c": 7.281}, "sites": [["Ca", "2c", 0.25, 0.25, 0.3529], ["Ti", "2a", 0.75, 0.25, 0], ["Rh", "2c", 0.25, 0.25, 0.8202]], "relaxed_in": "r²SCAN", "starting_structure": "a calculated one from the Alexandria database"}, "values": {"magnetic_order": "none", "kind_of_order_is_decided_in_this_method": true, "net_moment_μB_per_formula_unit": 0.0}, "ground_state": {"method": "r²SCAN", "program": "dft", "energy_above_hull_meV_per_atom": 37}, "notes_on_the_results": {"notes": ["No lower state came from starting with parallel or opposed spins. The first, coarse run had moments, which died in the relaxation."]}}